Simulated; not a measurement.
{"formula": "Sr2PtGa3", "space_group": "P-6m2", "property": "electric field gradients and quadrupole couplings", "method": {"name": "r²SCAN", "program": "dft", "known_error": "These runs use's own PAW data, which differ from the ground state's."}, "notes": ["The gradients are for atoms at rest. Vzz is the tensor's principal value of largest size. A coupling is the size of eQVzz/h, for the isotope's tabulated quadrupole moment Q (Stone, IAEA, INDC(NDS)-0833, 2021). A site's number counts its element's sites in the structure's order.", "Spin–orbit coupling is left out, which can move the gradients at and beside Pt. In our tests it moved some heavy elements' by next to nothing, and Bi's in Bi₂Se₃ by over half.", "We haven't compared a gradient at Pt with measurement, so the known error doesn't cover it."], "caution": "Some of these results are doubtful; see the notes after them.", "structure": {"cell": {"a": 4.308, "c": 9.36}, "sites": [["Sr", "2g", 0, 0, 0.2426], ["Pt", "1c", "1/3", "2/3", 0], ["Ga", "1d", "1/3", "2/3", 0.5], ["Ga", "1e", "2/3", "1/3", 0], ["Ga", "1f", "2/3", "1/3", 0.5]], "relaxed_in": "r²SCAN", "starting_structure": "a calculated one, made by putting other elements into a structure from the Materials Project or the Crystallography Open Database and relaxing it with the learned potential PET-OMat"}, "values": {"sites": {"Sr": {"Vzz_1e21_V_per_m2": -3.31, "asymmetry": 0.0, "isotope": "87Sr", "quadrupole_coupling_size_MHz": 24.4, "highest_NQR_line_MHz": 4.07}, "Pt": {"Vzz_1e21_V_per_m2": 15.9, "asymmetry": 0.0, "Vzz_axis": "along c"}, "Ga1": {"Vzz_1e21_V_per_m2": 6.52, "asymmetry": 0.0, "isotope": "69Ga", "quadrupole_coupling_size_MHz": 27.0, "highest_NQR_line_MHz": 13.5}, "Ga2": {"Vzz_1e21_V_per_m2": 9.74, "asymmetry": 0.0, "isotope": "69Ga", "quadrupole_coupling_size_MHz": 40.3, "highest_NQR_line_MHz": 20.1}, "Ga3": {"Vzz_1e21_V_per_m2": 5.11, "asymmetry": 0.0, "isotope": "69Ga", "quadrupole_coupling_size_MHz": 21.1, "highest_NQR_line_MHz": 10.6}}}, "ground_state": {"method": "r²SCAN", "program": "dft", "energy_above_hull_meV_per_atom": 21, "magnetic_order": "none"}, "notes_on_the_results": {"notes": ["By Löwdin's projections in the DFT code, Pt's d orbitals hold 9.08 electrons, and dxy + dx²−y² − (dxz + dyz)/2 − dz² is −0.12, with z along the axis of Vzz. These counts move charge from anions to cations, so they compare only between sites with like neighbours, and to about 0.03 electron. A positive imbalance makes Vzz more positive, but uneven p orbitals, which aren't counted, often outweigh it.", "The gradient at Pt is what is left of large parts that cancel.", "At Sr, Ga1, Ga2 and Ga3, a coarser mesh of k-points may change the gradient by up to a quarter, or by 0.04 × 10²¹ V/m² where it is small."]}, "run_times": {"this_property": ["r²SCAN single point with electric field gradients (6 atoms, 3,249 k-points): 1.8 min on 4 vCPUs (Intel Xeon).", "r²SCAN single point with electric field gradients on a coarser k-mesh as a check (6 atoms, 1,575 k-points): 56 s on 4 vCPUs (Intel Xeon).", "r²SCAN single point (6 atoms, 864 k-points): 26 s on 4 vCPUs (AMD EPYC).", "Together these used 13 vCPU-minutes."]}}